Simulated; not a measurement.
{"material": "amorphous SiO₂/largely crystalline HfO₂ with an oxide layer of 75% Ga and 25% Pr", "family": "dipole layers between amorphous silica and largely crystalline hafnia", "design": {"dopant": "Ga", "codopant": "Pr", "share": 25}, "added_cations_1e14_per_cm2": {"Ga": 5.44, "Pr": 1.81}, "method": "Learned potentials made this structure. NEP89 quenched the two films, and PET-MAD relaxed them, and then, with every mass set to 25 u, melted the middle of the stack at 5000 K, held it at 3200 K for 4.5 ps, cooled it to 1400 K in 9 ps and then to 100 K, and relaxed it. r²SCAN in our DFT code at 500 eV (PAW, Γ point, dipole correction) then relaxed it for up to 12 steps, towards 0.12 eV/Å. Atoms tagged 0 stayed where the potentials put them, and those tagged 2 moved as one body. The undoped stacks' and crystalline oxides' values were calculated beforehand in our DFT code, with the same PAW files. A threshold shift is the vacuum step of a blank, which is the same stack with a layer of HfO₂, less this stack's. The learned potential is poor for open 4f shells, so it melted La in place of Pr, and only the DFT relaxation tells the two apart. There Pr is trivalent, with its 4f electrons held in the core, so their levels are left out of the gap.", "check_against_measurements": "This method missed its check: for six elements, differences between mean shifts were 0.32 V off, where 0.25 was allowed and predicting no change gives 0.44. That supports a large change's direction, and not its size. The other quantities are unchecked. No measured shift was compared for Ga. No measured shift was compared for Pr.", "limits": "There is no silicon channel, gate metal or fixed charge, and the layer was put at the interface by hand. The potentials have no explicit long-range electrostatics. PET-MAD's energies favour large dipoles more than r²SCAN's do, so it probably exaggerates differences between layers. The slab's free faces can set its gap. The melt's height is fixed by an assumed volume for each oxide, which the added thickness mostly repeats.", "note": "This is one small glass. Its step scatters from glass to glass by 0.6 to 1.2 V, depending on the layer, so only the mean of many is a prediction. A state's shares are as our DFT code divides it among the atoms, and another division would give other shares.", "caution": "Some of these results are doubtful; see the notes after them.", "zero_of_the_shifts": "The blank only adds HfO₂ to HfO₂, which should shift nothing, yet its vacuum step lies 0.26 ± 0.05 V from that of the stack with no layer, for an unknown cause. So the zero of these shifts is unsure by about that much, and those from the blank were mostly more negative than the measured ones. This layer's mean shift is negative from the blank and positive from the stack with no layer, so the calculation doesn't show which way it moves a threshold.", "threshold_shift_of_all_cells_V": {"mean": -0.034, "standard_error": 0.068, "cells": 127, "mean_from_the_stack_with_no_layer": 0.227}, "r2SCAN": {"vacuum_step_hafnia_less_silica_eV": -2.499, "slab_gap_eV": 3.869, "highest_filled_state_shares": {"O": 0.96, "Si": 0.02, "Hf": 0.0, "Ga": 0.01, "Pr": 0.01}, "lowest_empty_state_shares": {"O": 0.42, "Si": 0.0, "Hf": 0.57, "Ga": 0.0, "Pr": 0.0}, "threshold_shift_V": 0.907, "largest_force_left_eV_per_angstrom": 0.094, "dopants": {"Ga": {"effective_coordination_number": 3.97, "oxygen_bond_angstrom": 1.853, "share_of_its_oxygens_on_Si": 0.48, "share_of_its_oxygens_on_Hf": 0.43}, "Pr": {"effective_coordination_number": 5.48, "oxygen_bond_angstrom": 2.422, "share_of_its_oxygens_on_Si": 0.45, "share_of_its_oxygens_on_Hf": 0.55}}, "Si_O_Si_bridges": 42, "oxygens_on_one_Si": 12, "O_O_bonds": 0}, "structure_from_the_learned_potentials": {"cell_angstrom": [10.5, 10.5, 29.0], "elements": "O O O Si O Si O Si O O O Si Si O Si O Si O O Si O O O Si Si O O O Si Si O Si O Si O Si O Si O Si O O Si O Si O O O O Si O O O O O O O O O O Si O Si O Si O O O O O Si O O O O O Hf O Hf Hf Hf Hf O O O O Hf O O Hf O O Hf O O Hf O O Hf O O O Hf O O O O Hf O Hf Hf O O O Hf O Hf O Hf O Hf O O Hf O O O O O O O O O O Hf Hf O Hf O Hf O O Hf O O O O Ga Ga Pr O O O Ga O O Pr Ga O O O O Ga Ga", "tags": "00010110010111000001011011011100011010101001101101001010110000110101000111112111221121212222221222112111212122122211121211122221211211212212211211111111111111111111", "positions_angstrom": [[5.747, 2.725, 7.759], [1.735, 3.892, 5.791], [0.318, 4.396, 7.937], [6.374, 2.968, 9.227], [6.294, 5.914, 7.62], [3.899, 4.376, 10.564], [3.463, 3.756, 12.036], [0.259, 4.372, 6.31], [9.318, 0.576, 5.529], [7.283, 6.441, 10.098], [5.131, 6.697, 5.524], [0.008, 7.953, 12.169], [1.122, 4.829, 9.302], [9.355, 8.697, 12.999], [8.843, 1.992, 6.189], [10.344, 5.91, 5.907], [7.461, 5.685, 8.722], [9.013, 8.357, 6.169], [1.593, 8.544, 7.893], [6.314, 9.363, 11.438], [6.5, 4.325, 5.568], [6.544, 7.965, 12.215], [1.322, 7.952, 13.145], [5.953, 2.95, 6.17], [1.463, 7.997, 9.451], [1.268, 6.422, 9.264], [3.918, 0.04, 8.756], [0.306, 4.376, 10.64], [0.111, 4.851, 12.172], [4.15, 8.947, 9.136], [9.634, 3.344, 5.699], [9.035, 6.769, 6.371], [1.346, 0.962, 8.562], [2.841, 4.129, 13.458], [5.92, 5.44, 12.897], [6.416, 5.857, 5.99], [0.38, 8.416, 10.621], [2.049, 9.017, 6.41], [7.111, 1.723, 9.925], [10.226, 0.905, 8.592], [4.158, 7.427, 13.568], [4.352, 7.884, 7.862], [3.193, 3.701, 6.519], [2.61, 4.23, 9.574], [5.009, 6.137, 14.015], [0.735, 9.336, 5.553], [2.9, 8.45, 10.044], [4.39, 5.896, 10.611], [9.304, 1.963, 7.758], [9.438, 2.266, 13.342], [8.743, 6.346, 7.944], [9.842, 10.011, 7.866], [8.469, 1.564, 12.255], [4.4, 3.028, 5.606], [5.398, 9.012, 10.152], [3.531, 5.275, 7.0], [5.118, 3.402, 10.133], [2.738, 2.818, 14.485], [7.236, 1.981, 5.854], [2.794, 10.474, 6.518], [9.833, 9.723, 6.265], [7.792, 6.409, 5.416], [8.25, 0.957, 10.784], [5.878, 10.369, 12.663], [3.943, 6.858, 6.626], [9.718, 0.982, 10.106], [7.516, 4.09, 9.038], [6.018, 6.537, 15.241], [2.828, 7.73, 5.813], [3.059, 2.506, 7.641], [2.815, 0.906, 7.871], [7.712, 9.945, 10.882], [7.603, 9.871, 18.785], [2.364, 0.556, 19.013], [4.871, 5.925, 18.205], [9.323, 8.026, 19.916], [0.452, 5.669, 23.154], [0.266, 2.948, 17.923], [0.626, 7.087, 19.442], [0.544, 1.574, 19.362], [2.203, 8.333, 22.049], [7.45, 5.669, 23.154], [2.36, 5.854, 19.253], [10.373, 0.084, 18.18], [7.452, 6.922, 21.57], [7.43, 0.232, 16.312], [9.201, 8.332, 22.052], [5.682, 2.714, 19.955], [7.449, 4.198, 21.766], [5.698, 3.082, 22.056], [0.45, 9.448, 21.766], [9.199, 4.521, 23.581], [7.452, 0.417, 23.16], [7.449, 1.671, 21.578], [5.336, 0.691, 18.503], [0.451, 0.416, 23.16], [5.705, 9.77, 23.582], [2.201, 4.519, 23.584], [3.854, 1.932, 19.286], [2.131, 2.97, 19.892], [7.454, 9.45, 21.763], [5.668, 8.159, 19.961], [7.485, 7.542, 19.384], [3.089, 10.456, 13.676], [5.696, 1.714, 23.532], [8.559, 2.279, 14.692], [2.199, 6.962, 23.522], [8.96, 4.032, 18.326], [5.701, 6.964, 23.524], [3.95, 5.669, 23.152], [7.15, 2.361, 15.98], [3.947, 4.196, 21.764], [9.199, 9.768, 23.584], [9.202, 1.712, 23.532], [1.791, 4.367, 18.01], [10.42, 5.366, 18.653], [5.769, 9.531, 17.335], [2.198, 1.709, 23.535], [6.414, 5.64, 17.005], [5.698, 4.524, 23.578], [2.005, 9.606, 17.436], [3.904, 8.785, 17.906], [5.314, 9.49, 15.416], [2.199, 3.079, 22.059], [0.45, 6.921, 21.569], [3.951, 6.922, 21.569], [2.203, 9.767, 23.579], [1.44, 4.877, 13.174], [9.203, 6.962, 23.526], [7.652, 5.612, 18.82], [2.199, 8.297, 19.962], [0.45, 1.669, 21.577], [3.391, 3.02, 17.565], [9.186, 8.581, 16.065], [9.199, 3.081, 22.058], [3.906, 7.229, 19.333], [3.948, 1.67, 21.577], [5.704, 8.333, 22.05], [7.718, 2.31, 17.925], [3.953, 0.416, 23.16], [3.955, 9.449, 21.766], [9.132, 2.583, 19.93], [7.128, 1.325, 19.5], [0.451, 4.196, 21.767], [0.345, 1.511, 13.55], [1.621, 5.224, 16.333], [0.773, 8.004, 17.705], [6.004, 6.39, 11.344], [8.892, 9.913, 17.29], [7.542, 8.702, 14.356], [1.962, 0.64, 16.214], [3.879, 4.952, 14.452], [5.693, 3.862, 16.332], [4.865, 0.255, 14.131], [5.285, 1.774, 15.095], [10.054, 6.358, 12.202], [0.484, 7.015, 15.498], [1.809, 1.118, 14.497], [8.139, 4.397, 16.55], [2.2, 8.497, 15.666], [6.816, 7.774, 17.455], [9.622, 3.822, 12.898], [2.836, 8.596, 13.944], [4.098, 3.1, 15.818]]}, "structure_after_r2SCAN": {"cell_angstrom": [10.5, 10.5, 29.0], "elements": "O O O Si O Si O Si O O O Si Si O Si O Si O O Si O O O Si Si O O O Si Si O Si O Si O Si O Si O Si O O Si O Si O O O O Si O O O O O O O O O O Si O Si O Si O O O O O Si O O O O O Hf O Hf Hf Hf Hf O O O O Hf O O Hf O O Hf O O Hf O O Hf O O O Hf O O O O Hf O Hf Hf O O O Hf O Hf O Hf O Hf O O Hf O O O O O O O O O O Hf Hf O Hf O Hf O O Hf O O O O Ga Ga Pr O O O Ga O O Pr Ga O O O O Ga Ga", "tags": "00010110010111000001011011011100011010101001101101001010110000110101000111112111221121212222221222112111212122122211121211122221211211212212211211111111111111111111", "positions_angstrom": [[5.747, 2.725, 7.759], [1.735, 3.892, 5.791], [0.318, 4.396, 7.937], [6.361, 2.98, 9.221], [6.294, 5.914, 7.62], [3.879, 4.423, 10.478], [3.379, 3.87, 11.947], [0.259, 4.372, 6.31], [9.318, 0.576, 5.529], [7.307, 6.444, 10.096], [5.131, 6.697, 5.524], [-0.113, 7.984, 12.05], [1.109, 4.846, 9.279], [9.28, 8.666, 12.991], [8.843, 1.992, 6.189], [10.344, 5.91, 5.907], [7.461, 5.685, 8.722], [9.013, 8.357, 6.169], [1.593, 8.544, 7.893], [6.31, 9.341, 11.356], [6.5, 4.325, 5.568], [6.526, 7.954, 12.158], [1.237, 7.956, 12.977], [5.953, 2.95, 6.17], [1.428, 8.021, 9.441], [1.242, 6.441, 9.305], [3.918, 0.04, 8.756], [0.261, 4.353, 10.576], [-0.023, 4.888, 12.064], [4.115, 8.941, 9.117], [9.634, 3.344, 5.699], [9.035, 6.769, 6.371], [1.346, 0.962, 8.562], [2.699, 4.225, 13.337], [5.772, 5.418, 12.784], [6.416, 5.857, 5.99], [0.281, 8.489, 10.528], [2.049, 9.017, 6.41], [7.072, 1.702, 9.876], [10.226, 0.905, 8.592], [4.037, 7.478, 13.33], [4.352, 7.884, 7.862], [3.193, 3.701, 6.519], [2.594, 4.245, 9.501], [4.861, 6.198, 13.839], [0.735, 9.336, 5.553], [2.861, 8.477, 10.049], [4.38, 5.941, 10.459], [9.304, 1.963, 7.758], [9.35, 2.322, 13.217], [8.743, 6.346, 7.944], [9.842, 10.011, 7.866], [8.343, 1.573, 12.201], [4.4, 3.028, 5.606], [5.388, 8.968, 10.099], [3.531, 5.275, 7.0], [5.105, 3.421, 10.128], [2.608, 2.888, 14.316], [7.236, 1.981, 5.854], [2.794, 10.474, 6.518], [9.833, 9.723, 6.265], [7.792, 6.409, 5.416], [8.213, 0.947, 10.729], [5.871, 10.354, 12.578], [3.943, 6.858, 6.626], [9.701, 0.99, 10.102], [7.516, 4.09, 9.038], [5.88, 6.658, 15.037], [2.828, 7.73, 5.813], [3.059, 2.506, 7.641], [2.815, 0.906, 7.871], [7.709, 9.92, 10.807], [7.388, 10.006, 18.557], [2.159, 0.661, 18.771], [4.712, 6.032, 17.981], [9.099, 8.116, 19.654], [0.223, 5.766, 22.89], [0.058, 3.019, 17.655], [0.41, 7.172, 19.165], [0.34, 1.671, 19.103], [1.974, 8.43, 21.785], [7.222, 5.767, 22.89], [2.152, 5.959, 18.96], [10.182, 0.167, 17.941], [7.224, 7.019, 21.306], [7.232, 0.294, 16.064], [8.972, 8.43, 21.788], [5.46, 2.829, 19.701], [7.221, 4.295, 21.502], [5.469, 3.179, 21.792], [0.222, 9.545, 21.502], [8.971, 4.619, 23.317], [7.224, 0.514, 22.896], [7.22, 1.768, 21.314], [5.113, 0.806, 18.252], [0.222, 0.513, 22.896], [5.477, 9.867, 23.317], [1.972, 4.617, 23.319], [3.634, 2.049, 19.025], [1.905, 3.069, 19.643], [7.225, 9.548, 21.498], [5.456, 8.263, 19.703], [7.271, 7.604, 19.14], [2.979, 10.526, 13.442], [5.467, 1.811, 23.268], [8.571, 2.301, 14.624], [1.97, 7.059, 23.257], [8.775, 4.11, 18.059], [5.472, 7.062, 23.26], [3.721, 5.766, 22.888], [7.012, 2.438, 15.725], [3.719, 4.293, 21.5], [8.97, 9.865, 23.32], [8.974, 1.809, 23.268], [1.56, 4.467, 17.717], [10.22, 5.431, 18.446], [5.547, 9.617, 17.144], [1.97, 1.807, 23.27], [6.25, 5.724, 16.782], [5.47, 4.621, 23.314], [1.797, 9.691, 17.216], [3.695, 8.873, 17.686], [5.082, 9.571, 15.24], [1.97, 3.176, 21.794], [0.222, 7.018, 21.304], [3.722, 7.019, 21.304], [1.975, 9.864, 23.315], [1.287, 4.942, 13.071], [8.975, 7.06, 23.262], [7.468, 5.688, 18.576], [1.971, 8.395, 19.705], [0.222, 1.766, 21.312], [3.191, 3.14, 17.32], [8.996, 8.65, 15.897], [8.97, 3.178, 21.793], [3.69, 7.314, 19.077], [3.719, 1.767, 21.312], [5.475, 8.43, 21.785], [7.519, 2.396, 17.663], [3.724, 0.514, 22.895], [3.727, 9.546, 21.501], [8.908, 2.672, 19.673], [6.908, 1.443, 19.241], [0.222, 4.293, 21.502], [0.274, 1.59, 13.3], [1.334, 5.347, 16.08], [0.573, 8.082, 17.442], [5.965, 6.398, 11.26], [8.685, 10.006, 17.08], [7.329, 8.788, 14.264], [1.809, 0.727, 15.999], [3.717, 5.059, 14.348], [5.55, 3.938, 16.144], [4.74, 0.338, 13.924], [5.16, 1.873, 14.849], [9.926, 6.394, 12.047], [0.279, 7.207, 15.201], [1.706, 1.183, 14.274], [7.973, 4.492, 16.292], [2.053, 8.611, 15.444], [6.633, 7.879, 17.219], [9.449, 3.884, 12.774], [2.744, 8.665, 13.741], [3.971, 3.188, 15.61]]}, "notes_on_the_results": {"known_limit": "Where our DFT code holds a lanthanide's 4f shell in the core, it uses pslibrary's PAW files with an added f projector. That projector was set by agreement with VASP, so a repeat in VASP isn't wholly independent. "}, "run_times": ["melt and quench of 2 cells with the learned potential PET-MAD, 64 runs (164 atoms): 2,189 to 5,315 s each on 4 vCPUs (AMD EPYC, Intel Xeon).", "r²SCAN relaxation in our DFT code, 127 runs (164 atoms): 112 to 1,288 s each on 16 vCPUs (AMD EPYC, Intel Xeon).", "HSE06 single point in our DFT code, 4 runs (164 atoms): 423 to 804 s each on 16 vCPUs (AMD EPYC, Intel Xeon).", "r²SCAN relaxation in our DFT code (164 atoms): 599 s on 16 vCPUs (AMD EPYC)."]}